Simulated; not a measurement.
{"material": "amorphous SiO₂/largely crystalline HfO₂ with an oxide layer of 75% Ga and 25% Ti", "family": "dipole layers between amorphous silica and largely crystalline hafnia", "design": {"dopant": "Ga", "codopant": "Ti", "share": 25}, "added_cations_1e14_per_cm2": {"Ga": 5.44, "Ti": 1.81}, "method": "Learned potentials made this structure. NEP89 quenched the two films, and PET-MAD relaxed them, and then, with every mass set to 25 u, melted the middle of the stack at 5000 K, held it at 3200 K for 4.5 ps, cooled it to 1400 K in 9 ps and then to 100 K, and relaxed it. r²SCAN at 500 eV (PAW, Γ point, dipole correction) then relaxed it for up to 12 steps, towards 0.12 eV/Å. Atoms tagged 0 stayed where the potentials put them, and those tagged 2 moved as one body. The undoped stacks' and crystalline oxides' values were calculated beforehand in the DFT code, with the same PAW files. A threshold shift is the vacuum step of a blank, which is the same stack with a layer of HfO₂, less this stack's.", "check_against_measurements": "This method missed its check: for six elements, differences between mean shifts were 0.32 V off, where 0.25 was allowed and predicting no change gives 0.44. That supports a large change's direction, and not its size. The other quantities are unchecked. No measured shift was compared for Ga. Measured with Ti alone, in other stacks: about +0.25 V for 1 nm of its oxide (Maeng et al., Applied Physics Letters 96, 082905, 2010).", "limits": "There is no silicon channel, gate metal or fixed charge, and the layer was put at the interface by hand. The potentials have no explicit long-range electrostatics. PET-MAD's energies favour large dipoles more than r²SCAN's do, so it probably exaggerates differences between layers. The slab's free faces can set its gap. The melt's height is fixed by an assumed volume for each oxide, which the added thickness mostly repeats.", "note": "This is one small glass. Its step scatters from glass to glass by 0.6 to 1.2 V, depending on the layer, so only the mean of many is a prediction. A state's shares are as the DFT code divides it among the atoms, and another division would give other shares.", "zero_of_the_shifts": "The blank only adds HfO₂ to HfO₂, which should shift nothing, yet its vacuum step lies 0.26 ± 0.05 V from that of the stack with no layer, for an unknown cause. So the zero of these shifts is unsure by about that much, and those from the blank were mostly more negative than the measured ones.", "threshold_shift_of_all_cells_V": {"mean": 0.077, "standard_error": 0.066, "cells": 128, "mean_from_the_stack_with_no_layer": 0.342}, "r2SCAN": {"vacuum_step_hafnia_less_silica_eV": -1.431, "slab_gap_eV": 3.407, "highest_filled_state_shares": {"O": 0.94, "Si": 0.0, "Hf": 0.04, "Ga": 0.01, "Ti": 0.0}, "lowest_empty_state_shares": {"O": 0.19, "Si": 0.0, "Hf": 0.02, "Ga": 0.03, "Ti": 0.77}, "threshold_shift_V": -0.246, "largest_force_left_eV_per_angstrom": 0.068, "dopants": {"Ga": {"effective_coordination_number": 4.07, "oxygen_bond_angstrom": 1.863, "share_of_its_oxygens_on_Si": 0.24, "share_of_its_oxygens_on_Hf": 0.62}, "Ti": {"effective_coordination_number": 4.66, "oxygen_bond_angstrom": 1.906, "share_of_its_oxygens_on_Si": 0.3, "share_of_its_oxygens_on_Hf": 0.4}}, "Si_O_Si_bridges": 43, "oxygens_on_one_Si": 10, "O_O_bonds": 0}, "structure_from_the_learned_potentials": {"cell_angstrom": [10.5, 10.5, 29.0], "elements": "O O O O Si O O Si Si Si O O Si O O O O Si Si O O O O O Si Si O Si O O O O O Si Si Si O Si Si Si Si O O O O O O Si O O O O O O O O O O Si Si Si O O Si O O Si O O O Si O O O Hf O O Hf O O O Hf O O Hf O Hf Hf O O O O Hf Hf Hf O O O Hf Hf O O O O O O O Hf Hf Hf Hf O O Hf Hf O O O O Hf O O Hf Hf O Hf O Hf O O O Hf O O O O O O Hf O O O O O Ga Ga O Ga O Ti O O O Ti O Ga O Ga Ga O O O O O O", "tags": "010010111110011101101110100110101000000001110010011010100001000001101110212112121222212221121112211222222211111112221111121121121212121222221211111111111111111111111", "positions_angstrom": [[6.782, 2.084, 7.639], [9.048, 8.538, 11.15], [2.41, 1.189, 8.437], [6.141, 0.869, 5.4], [5.926, 8.854, 12.858], [6.708, 7.78, 6.668], [7.436, 8.358, 13.201], [0.106, 2.116, 10.995], [9.9, 4.711, 9.766], [8.949, 8.828, 12.807], [5.943, 2.03, 15.132], [4.824, 8.987, 5.521], [7.979, 6.825, 7.086], [5.036, 2.319, 12.137], [4.784, 6.207, 9.862], [3.243, 4.293, 12.836], [10.348, 5.186, 8.321], [2.434, 0.46, 9.9], [8.676, 7.307, 10.1], [9.706, 1.882, 8.042], [1.484, 1.265, 10.952], [8.977, 10.416, 13.2], [9.815, 6.188, 10.491], [5.014, 4.557, 7.837], [5.23, 0.953, 11.235], [10.426, 5.354, 6.706], [1.465, 5.712, 6.254], [2.369, 4.619, 14.207], [2.063, 9.42, 9.52], [2.702, 5.34, 8.532], [0.443, 3.552, 10.244], [10.083, 3.88, 6.15], [2.092, 6.179, 14.563], [9.359, 0.531, 8.876], [7.016, 2.098, 6.026], [4.957, 0.007, 6.128], [5.346, 5.989, 5.578], [6.513, 0.741, 8.496], [1.21, 9.049, 8.16], [5.143, 7.518, 6.188], [9.977, 2.309, 6.495], [7.246, 6.71, 10.591], [0.68, 0.839, 14.226], [0.912, 3.9, 14.174], [9.336, 6.486, 6.211], [7.905, 10.429, 8.515], [3.836, 0.407, 10.669], [2.366, 6.455, 7.405], [0.948, 1.643, 6.161], [5.984, 10.281, 12.043], [6.148, 1.288, 9.959], [7.331, 5.355, 7.275], [9.828, 2.588, 12.334], [8.602, 1.874, 5.686], [3.962, 3.765, 10.289], [1.222, 7.476, 7.95], [6.362, 3.542, 5.626], [3.753, 7.246, 7.051], [2.174, 0.802, 6.841], [5.766, 6.392, 11.13], [5.979, 4.816, 6.556], [10.334, 9.829, 8.435], [5.356, 10.391, 7.725], [4.13, 4.898, 9.153], [1.809, 9.721, 6.812], [5.246, 7.634, 12.022], [4.446, 3.827, 11.856], [3.577, 0.885, 6.02], [9.516, 1.066, 10.369], [5.67, 4.939, 11.932], [9.588, 0.734, 14.482], [8.545, 7.534, 8.406], [7.643, 5.489, 21.774], [2.304, 3.999, 19.769], [2.391, 6.608, 22.07], [7.982, 9.761, 18.556], [2.365, 9.172, 19.841], [9.393, 1.356, 22.072], [4.776, 7.29, 17.516], [7.641, 8.015, 21.582], [9.3, 1.722, 19.944], [4.141, 4.024, 23.171], [4.133, 2.768, 21.587], [5.892, 7.98, 23.533], [2.391, 1.359, 22.072], [8.865, 2.224, 14.755], [5.893, 6.606, 22.065], [4.141, 9.273, 23.168], [2.394, 5.174, 23.6], [0.166, 9.817, 19.048], [2.386, 8.81, 15.243], [0.638, 8.014, 21.584], [7.536, 7.996, 19.435], [2.079, 0.224, 18.609], [4.096, 3.057, 19.499], [5.895, 5.172, 23.594], [0.64, 2.765, 21.589], [6.112, 10.114, 16.471], [6.022, 0.218, 18.266], [5.893, 1.357, 22.07], [9.392, 2.729, 23.542], [2.389, 7.981, 23.54], [5.892, 10.421, 23.597], [2.393, 10.423, 23.598], [4.141, 0.242, 21.778], [7.641, 2.765, 21.586], [5.9, 1.591, 19.929], [5.758, 5.546, 17.98], [7.611, 2.861, 19.531], [0.367, 3.329, 19.512], [4.083, 8.16, 19.435], [9.405, 7.107, 19.832], [8.451, 4.715, 13.433], [0.642, 9.27, 23.169], [7.642, 9.269, 23.167], [9.393, 10.419, 23.599], [2.458, 6.702, 19.975], [5.786, 9.245, 19.62], [0.648, 5.041, 18.218], [9.571, 0.463, 17.798], [10.062, 5.78, 15.492], [7.642, 0.24, 21.78], [9.386, 5.702, 17.477], [0.688, 7.454, 15.28], [9.391, 7.978, 23.536], [0.736, 7.918, 19.227], [5.979, 4.117, 19.424], [7.644, 4.023, 23.167], [0.577, 1.946, 18.162], [9.391, 5.172, 23.596], [1.171, 10.456, 16.869], [0.642, 4.021, 23.173], [2.681, 1.534, 19.956], [5.891, 2.732, 23.538], [3.601, 1.12, 15.296], [0.642, 0.238, 21.779], [0.644, 5.487, 21.78], [2.391, 2.732, 23.544], [9.394, 6.606, 22.067], [4.133, 8.017, 21.584], [7.638, 1.759, 17.73], [4.141, 5.491, 21.779], [10.272, 7.568, 17.265], [7.557, 6.575, 17.889], [3.489, 8.302, 16.618], [7.45, 2.715, 16.06], [5.022, 9.208, 14.132], [1.998, 0.207, 15.261], [9.216, 0.026, 15.908], [4.502, 2.864, 16.133], [8.429, 4.062, 10.158], [9.0, 4.259, 19.136], [8.716, 4.059, 16.381], [9.656, 4.105, 14.648], [10.09, 8.114, 13.753], [5.236, 0.251, 15.051], [5.804, 6.758, 19.868], [2.396, 5.51, 18.506], [8.521, 3.805, 11.923], [3.27, 3.925, 15.385], [3.906, 4.628, 17.978], [2.221, 7.332, 17.654], [6.019, 4.042, 16.568], [3.834, 9.739, 17.903], [4.421, 1.943, 17.775]]}, "structure_after_r2SCAN": {"cell_angstrom": [10.5, 10.5, 29.0], "elements": "O O O O Si O O Si Si Si O O Si O O O O Si Si O O O O O Si Si O Si O O O O O Si Si Si O Si Si Si Si O O O O O O Si O O O O O O O O O O Si Si Si O O Si O O Si O O O Si O O O Hf O O Hf O O O Hf O O Hf O Hf Hf O O O O Hf Hf Hf O O O Hf Hf O O O O O O O Hf Hf Hf Hf O O Hf Hf O O O O Hf O O Hf Hf O Hf O Hf O O O Hf O O O O O O Hf O O O O O Ga Ga O Ga O Ti O O O Ti O Ga O Ga Ga O O O O O O", "tags": "010010111110011101101110100110101000000001110010011010100001000001101110212112121222212221121112211222222211111112221111121121121212121222221211111111111111111111111", "positions_angstrom": [[6.782, 2.084, 7.639], [9.064, 8.487, 11.08], [2.41, 1.189, 8.437], [6.141, 0.869, 5.4], [5.938, 8.717, 12.843], [6.708, 7.78, 6.668], [7.463, 8.256, 13.14], [0.113, 2.11, 10.988], [9.911, 4.671, 9.753], [8.979, 8.708, 12.732], [6.021, 1.778, 14.97], [4.824, 8.987, 5.521], [7.979, 6.825, 7.086], [5.068, 2.256, 12.116], [4.785, 6.193, 9.852], [3.306, 4.239, 12.755], [10.348, 5.186, 8.321], [2.435, 0.448, 9.898], [8.697, 7.25, 10.068], [9.706, 1.882, 8.042], [1.488, 1.254, 10.95], [9.033, 10.295, 13.07], [9.822, 6.132, 10.499], [5.014, 4.557, 7.837], [5.236, 0.874, 11.248], [10.426, 5.354, 6.706], [1.465, 5.712, 6.254], [2.428, 4.441, 14.135], [2.066, 9.41, 9.514], [2.702, 5.34, 8.532], [0.468, 3.528, 10.219], [10.083, 3.88, 6.15], [2.169, 5.984, 14.537], [9.359, 0.531, 8.876], [7.016, 2.098, 6.026], [4.957, 0.007, 6.128], [5.346, 5.989, 5.578], [6.513, 0.741, 8.496], [1.21, 9.049, 8.16], [5.143, 7.518, 6.188], [9.977, 2.309, 6.495], [7.274, 6.634, 10.546], [0.759, 0.652, 14.099], [0.987, 3.713, 14.042], [9.336, 6.486, 6.211], [7.905, 10.429, 8.515], [3.839, 0.371, 10.662], [2.366, 6.455, 7.405], [0.948, 1.643, 6.161], [5.93, 10.194, 12.104], [6.17, 1.216, 9.986], [7.331, 5.355, 7.275], [9.804, 2.625, 12.298], [8.602, 1.874, 5.686], [3.993, 3.715, 10.239], [1.222, 7.476, 7.95], [6.362, 3.542, 5.626], [3.753, 7.246, 7.051], [2.174, 0.802, 6.841], [5.808, 6.311, 11.087], [5.979, 4.816, 6.556], [10.334, 9.829, 8.435], [5.356, 10.391, 7.725], [4.13, 4.898, 9.153], [1.809, 9.721, 6.812], [5.266, 7.526, 11.984], [4.5, 3.752, 11.794], [3.577, 0.885, 6.02], [9.518, 1.063, 10.369], [5.754, 4.834, 11.844], [9.673, 0.538, 14.369], [8.545, 7.534, 8.406], [7.79, 5.135, 21.553], [2.447, 3.674, 19.548], [2.538, 6.254, 21.85], [8.121, 9.458, 18.393], [2.524, 8.852, 19.652], [9.54, 1.002, 21.851], [4.884, 6.971, 17.268], [7.788, 7.661, 21.361], [9.445, 1.381, 19.709], [4.288, 3.67, 22.95], [4.28, 2.414, 21.367], [6.038, 7.627, 23.313], [2.538, 1.005, 21.851], [8.938, 2.007, 14.624], [6.04, 6.253, 21.845], [4.288, 8.919, 22.948], [2.541, 4.82, 23.38], [0.314, 9.492, 18.894], [2.454, 8.568, 15.038], [0.785, 7.66, 21.364], [7.667, 7.676, 19.226], [2.219, -0.117, 18.403], [4.242, 2.739, 19.298], [6.042, 4.818, 23.374], [0.786, 2.411, 21.369], [6.304, 9.863, 16.288], [6.183, -0.082, 18.082], [6.039, 1.003, 21.85], [9.539, 2.375, 23.322], [2.536, 7.627, 23.319], [6.038, 10.067, 23.376], [2.54, 10.069, 23.378], [4.288, -0.112, 21.558], [7.788, 2.411, 21.366], [6.051, 1.272, 19.736], [5.888, 5.257, 17.755], [7.757, 2.567, 19.329], [0.526, 3.008, 19.298], [4.215, 7.827, 19.201], [9.539, 6.76, 19.62], [8.359, 4.56, 13.416], [0.788, 8.916, 22.948], [7.789, 8.915, 22.947], [9.539, 10.066, 23.378], [2.613, 6.361, 19.75], [5.912, 8.911, 19.392], [0.786, 4.725, 17.999], [9.714, 0.158, 17.659], [10.101, 5.578, 15.308], [7.789, -0.114, 21.56], [9.508, 5.415, 17.312], [0.723, 7.263, 15.17], [9.538, 7.624, 23.316], [0.876, 7.6, 19.048], [6.129, 3.799, 19.181], [7.79, 3.669, 22.946], [0.752, 1.629, 17.953], [9.538, 4.818, 23.376], [1.23, 10.084, 16.694], [0.789, 3.667, 22.953], [2.844, 1.192, 19.737], [6.038, 2.378, 23.318], [3.658, 0.89, 15.181], [0.789, -0.116, 21.558], [0.791, 5.133, 21.56], [2.537, 2.378, 23.323], [9.541, 6.252, 21.846], [4.28, 7.663, 21.364], [7.761, 1.484, 17.547], [4.288, 5.137, 21.559], [10.376, 7.306, 17.12], [7.679, 6.276, 17.688], [3.591, 7.982, 16.356], [7.547, 2.459, 15.889], [5.027, 8.944, 14.137], [2.069, -0.054, 15.1], [9.3, -0.214, 15.759], [4.594, 2.629, 15.978], [8.432, 4.015, 10.083], [9.158, 3.947, 18.969], [8.842, 3.793, 16.237], [9.708, 3.89, 14.47], [10.114, 7.967, 13.65], [5.299, 0.029, 14.97], [5.93, 6.429, 19.647], [2.531, 5.196, 18.258], [8.416, 3.769, 11.846], [3.328, 3.686, 15.268], [4.051, 4.303, 17.769], [2.338, 7.028, 17.445], [6.145, 3.787, 16.335], [3.944, 9.41, 17.649], [4.6, 1.645, 17.587]]}, "run_times": ["melt and quench of 2 cells with the learned potential PET-MAD, 64 runs (165 atoms): 2,139 to 5,651 s each on 4 vCPUs (AMD EPYC, Intel Xeon).", "r²SCAN relaxation, 128 runs (165 atoms): 107 to 778 s each on 16 vCPUs (AMD EPYC, Intel Xeon).", "HSE06 single point, 4 runs (165 atoms): 545 to 797 s each on 16 vCPUs (AMD EPYC)."]}